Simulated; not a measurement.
{"formula": "Sc3ZnIn3", "space_group": "C2/m", "property": "relaxed structure and formation energy", "method": {"name": "r²SCAN", "program": "dft", "known_error": "On alloys and other crystals with few anions or none in our tests, it missed measured formation enthalpies by 0.05 eV per atom and volumes by 1.5% on average. Its competing phases and elements may have used any of our builds. Put on one zero, their energies agreed within 0.13 meV per atom in nine of ten, but about one magnetic run in fifty ended in another state."}, "notes": ["A learned potential took the relaxation's first steps, and DFT finished it. No distortion of lower symmetry was looked for, except any that an order of spins or orbitals brings, so the crystal may be unstable against one.", "The hull is built from a list of measured and predicted phases of these elements, in the same method. Most of those were relaxed by a learned potential and then loosely by DFT, which in a few left the potential's cell as it was.", "In our tests the cohesive energies of 22 transition metals missed by 0.4 eV per atom on average, and a compound carries its elements' errors in proportion.", "The states at the Fermi level are averaged over about 0.1 eV.", "A label such as Sc1 counts that element's sites, in the structure's order.", "The formation energy is relative to hcp Sc (ferromagnetic in r²SCAN, unlike the real metal; the moments lower that metal by about 40 meV per Sc atom), hcp Zn and tetragonal In.", "Our list of phases has no other structure of this formula, so none was compared.", "r²SCAN can give a metal moments that are too large, or that the real one lacks, and can choose the wrong order."], "caution": "Some of these results are doubtful; see the notes after them.", "structure": {"cell": {"a": 9.799, "b": 9.473, "c": 6.771, "beta": 90.55}, "sites": [["Sc", "4i", 0.0021, 0, 0.2679], ["Sc", "8j", 0.2487, 0.2347, 0.736], ["Zn", "4i", 0.2692, 0, 0.4686], ["In", "4g", 0, 0.2776, 0], ["In", "4h", 0, 0.311, 0.5], ["In", "4i", 0.2712, 0, 0.026]], "relaxed_in": "r²SCAN", "before_relaxation": {"source": "a calculated one from the Alexandria database", "space_group": "C2/m", "cell": {"a": 9.87, "b": 9.574, "c": 6.75, "beta": 90.45}, "sites": [["Sc", "4i", 0.0027, 0, 0.2661], ["Sc", "8j", 0.2483, 0.2363, 0.7375], ["Zn", "4i", 0.2664, 0, 0.4739], ["In", "4g", 0, 0.2761, 0], ["In", "4h", 0, 0.3118, 0.5], ["In", "4i", 0.2745, 0, 0.024]]}}, "values": {"formation_energy_eV_per_atom": -0.412, "energy_above_hull_meV_per_atom": 111, "cohesive_energy_eV_per_atom": 3.38, "band_gap_eV": 0.0, "states_at_fermi_level_per_eV_per_atom": 0.48, "unenhanced_sommerfeld_coefficient_mJ_per_K2_per_mol_of_atoms": 1.13, "density_g_per_cm3": 5.76, "volume_Å3_per_atom": 22.45, "magnetic_order": "ferromagnetic", "kind_of_order_is_decided_in_this_method": false, "net_moment_μB_per_formula_unit": 0.84, "dimensions_of_bonding": 3, "is_polar": false, "nearest_neighbours_Å": {"Sc–Zn": 2.87, "Zn–In": 2.89, "Sc–In": 2.97}, "neighbours": {"Sc1": "2 Zn at 2.94 and 3.22 Å, 6 In at 3.12 to 3.34 Å and 6 Sc at 3.14 to 3.63 Å", "Sc2": "2 Zn at 2.87 and 2.88 Å, 6 In at 2.97 to 3.06 Å and 4 Sc at 3.21 to 3.59 Å [cuboctahedron]", "Zn": "6 Sc at 2.87 to 3.22 Å and 3 In (2 at 2.89 and 1 at 3.00 Å)", "In1": "6 Sc (2 at 3.03, 2 at 3.06 and 2 at 3.19 Å) and 4 In (2 at 3.08 and 2 at 3.40 Å)", "In2": "2 Zn at 2.89 Å, 6 Sc (2 at 2.98, 2 at 2.99 and 2 at 3.34 Å) and 3 In (2 at 3.40 and 1 at 3.58 Å)", "In3": "6 Sc at 2.97 to 3.32 Å, 1 Zn at 3.00 Å and 2 In at 3.08 Å"}, "lowest_mixture_of_other_formulas": [{"formula": "ScIn", "space_group": "P4/mmm", "share_of_atoms": 0.571, "formation_energy_eV_per_atom": -0.556, "structure_is_from": "the Materials Project"}, {"formula": "ScZnIn", "space_group": "P6_3mc", "share_of_atoms": 0.429, "formation_energy_eV_per_atom": -0.479, "structure_is_from": "OQMD"}], "energy_above_that_mixture_meV_per_atom": 111}, "notes_on_the_results": {"notes": ["The magnetic order is undecided, since the lowest states are too close to rank with confidence."]}, "run_times": {"relaxation_and_ground_state": ["The learned potential PET-MAD, first guess at the structure, which DFT may not use (14 atoms): 9 s on 4 vCPUs (AMD EPYC).", "r²SCAN single point (14 atoms, 32 k-points, spin-polarised): 38 s on 4 vCPUs (Intel Xeon).", "r²SCAN single point, 14 runs: from 9 s (14 atoms, 144 k-points, light settings) to 1.9 min (28 atoms, 144 k-points, spin-polarised) on 16 vCPUs, summing to 11 min.", "r²SCAN relaxation, 2 runs (spin-polarised): 38 s (14 atoms, 128 k-points, 5 steps) and 1.8 min (28 atoms, 144 k-points, 3 steps) on 16 vCPUs.", "r²SCAN single point, 3 runs (spin-polarised, light settings): from 96 s (14 atoms, 144 k-points) to 3.1 min (28 atoms, 72 k-points) on 16 vCPUs (Intel Xeon), summing to 7.5 min.", "r²SCAN single point with band energies (14 atoms, 288 k-points, bands at 216 k-points, spin-polarised): 62 s on 16 vCPUs (Intel Xeon).", "Together these used 5.9 vCPU-hours."]}}